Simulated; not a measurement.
{"formula": "ZnMn3O(PO4)3", "space_group": "P2_1/m", "property": "refractive index and optical absorption", "method": {"name": "r²SCAN+U by independent particles, moved to HSE06's gap, without excitons, local fields, phonons or spin–orbit coupling", "program": "dft", "known_error": "We have no test on magnets, and in our tests on 54 other crystals with direct gaps over 1.2 eV, it missed the refractive index measured below the gap by 3% on average."}, "notes": ["The onsets share the error of HSE06's gap. In our tests on 44 magnetic insulators of 3d metals, HSE06 missed the measured gap, mostly an edge of absorption, by 0.7 eV on average, and was usually too wide.", "Coordinates of k are in the reciprocal axes of the conventional cell.", "The remaining notes are on the crystal's structure and ground state.", "In our tests on oxides, the gap in r²SCAN with a U missed measured ones by 0.5 eV on average, and was about as often too wide as too narrow.", "r²SCAN+U can choose the wrong magnetic order, or give one to a crystal that really has none."], "caution": "Some of these results are doubtful; see the notes after them.", "structure": {"cell": {"a": 7.578, "b": 6.102, "c": 10.535, "beta": 99.17}, "sites": [["Zn", "2e", 0.3771, 0.25, 0.8732], ["Mn", "2a", 0, 0, 0], ["Mn", "2e", 0.3585, 0.25, 0.204], ["Mn", "2e", 0.7688, 0.25, 0.4509], ["P", "2e", 0.2068, 0.25, 0.4739], ["P", "2e", 0.6892, 0.25, 0.1324], ["P", "2e", 0.7229, 0.25, 0.7688], ["O", "2e", 0.0159, 0.25, 0.4061], ["O", "2e", 0.1166, 0.25, 0.0838], ["O", "2e", 0.337, 0.25, 0.3751], ["O", "2e", 0.4956, 0.25, 0.0527], ["O", "2e", 0.6513, 0.25, 0.269], ["O", "2e", 0.7699, 0.25, 0.6361], ["O", "2e", 0.894, 0.25, 0.8708], ["O", "4f", 0.2199, 0.5336, 0.8972], ["O", "4f", 0.2548, 0.0533, 0.5643], ["O", "4f", 0.3996, 0.5598, 0.201]], "relaxed_in": "r²SCAN+U (U = 1.7 eV on Mn)", "starting_structure": "a calculated one from the Materials Project"}, "values": {"refractive_index_at_long_wavelengths": 1.89, "electronic_permittivity": 3.56, "refractive_index_at_589_nm": 2.02, "refractive_index_at_589_nm_by_polarisation": {"at 40° from a": 1.83, "at 49° from c": 2.02, "along b": 2.2}, "birefringence_at_long_wavelengths": 0.233, "birefringence_at_589_nm": 0.371, "abbe_number": null, "onset_of_direct_absorption_at_1_per_μm_eV": 2.57, "onset_above_band_gap_eV": 0.13, "onset_of_direct_absorption_at_10_per_μm_eV": 2.71, "direct_absorption_at_589_nm_per_μm": 0, "efficiency_of_an_ideal_solar_cell_0.5_μm_thick_by_direct_absorption_percent": 10.5}, "ground_state": {"method": "r²SCAN+U", "program": "dft", "energy_above_hull_meV_per_atom": 61, "magnetic_order": "ferrimagnetic", "kind_of_order_is_decided_in_this_method": false}, "notes_on_the_results": {"notes": ["Every transition is moved up by 1.42 eV, which makes the least direct gap 2.54 eV, as in HSE06. The band gap in HSE06 is 2.44 eV, and without phonons nothing is absorbed between the two.", "The transition across r²SCAN+U's least direct gap, at the zone-boundary point k = (0, 0, 0.5), is forbidden or nearly so: its Kane energy 2|p|²/m is under 0.01 eV. The first transition at that point whose mean Kane energy is 1 eV or more lies 2.11 eV higher.", "Some polarisation reaches 1 per μm at 2.55 eV, and at 3.34 eV all of them do, a spread of 0.80 eV. The first polarisation lies along b and the last at 25° from c, 90° apart.", "Up to 10 eV, the mean ε₂, smoothed by 0.1 eV, has 5 peaks, of which the lowest in energy and the most prominent are 3.0 at 2.9 eV, 1.1 at 3.7 eV, 1.6 at 5.3 eV and 2.3 at 6.7 eV.", "The mean index rises by 0.3046 from 656 to 486 nm, for an Abbe number of 3.4, which doesn't count, since the crystal absorbs at or near those wavelengths.", "Sunlight (AM1.5G) offers 6.9 mA/cm² above the band gap of 2.44 eV, of which a film 500 nm thick on a mirror, with no reflection at its front, absorbs 5.4 by direct transitions. With only the radiative loss of a perfect absorber with that gap, a film's efficiency would be 10.5%. That is as uncertain as the absorption near the edge.", "The shift exceeds the gap that it corrects, so the strength of the absorption near the edge is uncertain. Where that absorption is strong, the index is uncertain too, even at long wavelengths. In a magnet one shift for all transitions is crude, and those within an ion's own shell, which colour many such crystals, are missing.", "The remaining notes are on the crystal's structure and ground state.", "The magnetic order is undecided, since the lowest states are too close to rank with confidence."]}, "run_times": {"this_property": ["HSE06 single point with band energies (40 atoms, 18 k-points, bands at 9 k-points, spin-polarised): 2.1 min on 16 vCPUs (AMD EPYC).", "r²SCAN+U single point with independent-particle optics (40 atoms, 96 k-points, 293 bands, k·p interpolation between the k-points, spin-polarised): 3.0 min on 16 vCPUs (AMD EPYC).", "r²SCAN+U single point with independent-particle optics (40 atoms, 96 k-points, 1 k-point for the optics, 80 empty bands, spin-polarised): 2.4 min on 16 vCPUs (AMD EPYC).", "Together these used 2.0 vCPU-hours."]}}